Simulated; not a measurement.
{"fragment": "cyclo[CH2CH2CH2CHCH]", "formula": "C5H8", "face": "Pt(111)", "about": "Part of a network of reactions for the thermal atomic layer deposition of Pt on itself. The slab was cut from the crystal at rev-vdW-DF2's lattice (a = 3.954 Å), and is 6.8 Å thick, with its lowest 50% of atoms held. In rev-vdW-DF2's tests of this slab with Cl, CO and an adatom, a finer k-mesh than the energies' moved an energy of adsorption by up to 0.02 eV (1.5%), a wider cell (where the site was the same) by 0.03 eV (1.7%), and more held layers by 0.04 eV (2.7%), where the percentages are of those energies' mean size.", "method": "Plane-wave PAW DFT. rev-vdW-DF2 made the structures and vibrations, from starts that learned potentials proposed, and r²SCAN+rVV10, optB88-vdW and RPBE are single points on those structures. optB88-vdW is close kin to rev-vdW-DF2, so their agreement shows little, and RPBE has no dispersion, so it binds large fragments too weakly. A star marks what is adsorbed. Each fragment is alone in its cell on a clean face, where a film that grows is crowded and rough. Energies are electronic, with no zero-point energy unless they say so. The slab is Pt76, with its lowest 38 atoms held, in a cell of 1.29 nm² by 25 Å, with a dipole correction. Its k-mesh is 2×2 shifted for structures and 3×3 shifted for energies, which are extrapolated from a Gaussian smearing of 0.2 eV. Each energy had a search for lower electronic states. rev-vdW-DF2's also tested for a magnet, and the other methods have spin only where it found one. Free molecules and solids were relaxed in rev-vdW-DF2 too, in cells and meshes of their own, and each method has one cutoff for them and the slab. Atoms count as bonded within 1.22 times the sum of their covalent radii plus 0.1 Å, and hollows of different stacking aren't told apart. Wavenumbers are with the slab held still, so by the reduced mass the stretch of a bond to one of its atoms is too low, by up to about half where that atom is much the lighter.", "search": "The learned potential PET-MAD relaxed 112 starts, which were made by docking it at random sites. It then tried 96 changes to the lowest. Another learned potential relaxed 144 more starts. DFT relaxed 2 of the proposed structures.", "known_errors": ["Against 9 binding energies of H, O and small molecules on Ru, Rh and Ir, derived from measurements, the mean absolute error was 0.33 eV (29% of the mean size) in rev-vdW-DF2, 0.49 (43%) in r²SCAN+rVV10, 0.33 (29%) in optB88-vdW and 0.29 (25%) in RPBE. In rev-vdW-DF2, all of them were too strong. RPBE's error is mostly that of NH₃ and two alkanes, which it binds too weakly or not at all. In rev-vdW-DF2, 7 differences between them of over 0.2 eV (0.61 on average) were 25% off, and 100% had the right sign. So rev-vdW-DF2 missed our pass mark (0.2 eV and 25%, with differences under 50% off and 85% right in sign). Trends between faces are barely tested. No measured case had a halogen, a precursor or a large ligand, or was on Mo or a compound.", "A random 75 early fragments were searched again, about three times as hard and from another seed. In rev-vdW-DF2 that found a state over 0.1 eV lower (3% of a mean formation energy) in 6 of them, by at most 0.8 eV. The larger ones among them had had about 50 to 65 starts on PET-MAD, where later ones have 112."], "adsorption_energy_eV": {"reaction": "cyclo[CH2CH2CH2CHCH](g) → cyclo[CH2CH2CH2CHCH]*", "rev-vdW-DF2": -1.68, "r²SCAN+rVV10": -2.02, "optB88-vdW": -1.68, "RPBE": -0.38, "range": "1.64 eV, 114% of their mean size (0.34 eV without RPBE)", "signs": "agree"}, "formation_energy_eV": {"reaction": "5 CH4(g) → cyclo[CH2CH2CH2CHCH]* + 6 H2(g)", "rev-vdW-DF2": 3.12, "r²SCAN+rVV10": 3.41, "optB88-vdW": 3.12, "RPBE": 4.99, "range": "1.87 eV, 51% of their mean size (0.29 eV without RPBE)", "signs": "agree"}, "desorption": {"about": "Whole, by detailed balance with an ideal gas, assuming that every collision sticks with no barrier, on 15 sites a nm². It may react sooner. The adsorbate's atoms vibrate harmonically on a rigid slab, with imaginary modes and those under 50 cm⁻¹ raised to that, which understates the entropy of what is loosely bound.", "°C": [200, 300, 400], "rev-vdW-DF2_zero_point_change_on_adsorbing_eV": 0.01, "free_energy_of_adsorption_at_10_Pa_eV": {"rev-vdW-DF2": [-0.32, -0.04, 0.24], "r²SCAN+rVV10": [-0.65, -0.37, -0.09], "optB88-vdW": [-0.31, -0.03, 0.25]}, "log10_rate_constant_per_s": {"rev-vdW-DF2": [0.6, 3.6, 5.7], "r²SCAN+rVV10": [-3.0, 0.7, 3.2], "optB88-vdW": [0.6, 3.7, 5.8], "range": [3.6, 3.0, 2.6]}, "unbound_at_this_structure_or_too_weakly_bound_for_a_rate_in": ["RPBE"]}, "in_rev-vdW-DF2": {"bonded": "C to 1 Pt (×2)", "bonds_to_the_slab_Å": {"C1–Pt(s)": [2.12], "C3–Pt(s)": [2.12]}, "own_bonds_Å": {"C1–C3": 1.5, "C3–C5": 1.53, "C5–C8": 1.53, "C1–C11": 1.53, "C8–C11": 1.53}, "bader_charge_e": 0.13, "bader_charges_e": {"C1": -0.05, "C3": -0.05, "C5": 0.03, "C8": 0.03, "C11": 0.03}, "work_function_eV": {"clean": 5.95, "with_it": 5.16}, "d_band_centre_of_the_bonded_atoms_when_clean_eV": -2.18, "largest_move_of_a_slab_atom_Å": 0.19, "wavenumbers_cm-1": "76 79 132 178 229 286 406 527 548 695 817 820 848 884 895 946 977 981 1027 1045 1095 1139 1182 1193 1233 1249 1285 1290 1394 1400 1415 2688 2895 2895 2961 2969 2972 2977 2996", "poses_and_their_eV_above_it_on_the_structures_mesh": [["C to 1 Pt (×2)", 0.0], ["C to 1 Pt (×2)", 0.13]], "structure_Å": "C1 0.00 0.00 2.21; H2 -0.21 1.05 2.47; C3 -1.21 -0.89 2.21; H4 -2.15 -0.38 2.47; C5 -0.87 -2.11 3.07; H6 -1.34 -3.05 2.74; H7 -1.26 -1.91 4.09; C8 0.66 -2.15 3.11; H9 1.06 -2.71 3.97; H10 1.04 -2.68 2.19; C11 1.07 -0.68 3.07; H12 2.10 -0.51 2.73; H13 0.99 -0.25 4.09; Pt(s) 0.58 0.26 0.18; Pt(s) -1.63 -1.39 0.19"}, "run_times": ["a search for a fragment's poses with the learned potential PET-MAD (89 atoms): 363 s on 16 vCPUs (AMD EPYC).", "relaxations with a learned potential, and not DFT (89 atoms): 17 s on one shared H100.", "rev-vdW-DF2 relaxation of a slab, 3 runs (76 to 89 atoms): 85 to 217 s each on 16 vCPUs (AMD EPYC, Intel Xeon).", "rev-vdW-DF2 single point on a slab, with a search for lower electronic states, 3 runs (76 to 89 atoms): 26 to 1,580 s each on 16 vCPUs (AMD EPYC, Intel Xeon).", "r²SCAN+rVV10 single point on a slab, with a search for lower electronic states, 2 runs (76 to 89 atoms): 201 to 266 s each on 16 vCPUs (AMD EPYC).", "optB88-vdW single point on a slab, with a search for lower electronic states, 2 runs (76 to 89 atoms): 106 to 107 s each on 16 vCPUs (AMD EPYC, Intel Xeon).", "RPBE single point on a slab, with a search for lower electronic states, 2 runs (76 to 89 atoms): 62 to 88 s each on 16 vCPUs (AMD EPYC, Intel Xeon).", "rev-vdW-DF2 force constants of an adsorbate by finite differences in the DFT code, 3 runs (89 atoms): 603 to 2,439 s each on 16 vCPUs (AMD EPYC, Intel Xeon)."]}